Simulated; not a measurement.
{"formula": "Y2HfPt4Ga3", "space_group": "P-4m2", "property": "plasma frequency and Fermi velocity", "method": {"name": "r²SCAN", "program": "The DFT code and BoltzTraP2 26.3.1", "known_error": "In our tests on 28 metals, its plasma frequencies missed the measured ones by 13% in the median and were mostly too high, most of all in the magnets Fe and FeSn, at 1.7 and 2.6 times the measured."}, "notes": ["BoltzTraP2 interpolated the bands from 276 irreducible k-points. The sums over the Fermi surface are at 300 K, without spin–orbit coupling. The plasma frequency is Drude's, unscreened. All electrons are taken to have one mean free path λ, which isn't calculated. Correlations that make electrons heavier are left out."], "values": {"plasma_frequency_eV": 3.11, "rms_fermi_velocity_1e5_m_per_s": 3.32, "resistivity_times_mean_free_path_1e-16_ohm_m2": 18.8, "lowest_plasma_frequency_eV": 2.04, "highest_plasma_frequency_eV": 3.52, "resistivity_times_mean_free_path_along_best_axis_1e-16_ohm_m2": 14.8, "resistivity_times_mean_free_path_along_worst_axis_1e-16_ohm_m2": 41.2}, "structure": {"cell": {"a": 4.093, "c": 11.314}, "sites": [["Y", "2g", 0, 0.5, 0.2656], ["Hf", "1a", 0, 0, 0], ["Pt", "1c", 0.5, 0.5, 0.5], ["Pt", "1d", 0, 0, 0.5], ["Pt", "2g", 0, 0.5, 0.849], ["Ga", "1b", 0.5, 0.5, 0], ["Ga", "2g", 0, 0.5, 0.631]], "relaxed_in": "r²SCAN", "starting_structure": "a calculated one from the Alexandria database"}, "ground_state": {"method": "r²SCAN", "program": "dft", "energy_above_hull_meV_per_atom": 93, "magnetic_order": "none"}, "notes_on_the_results": {"notes": ["The plasma frequency is 3.52 eV in the ab plane and 2.04 along c, with a root mean square of 3.11. On their own k-mesh, these sums have 0.64 states per eV and atom at the Fermi level.", "The resistivity times λ is 14.8 × 10⁻¹⁶ Ω m² in the ab plane and 41.2 along c, with a harmonic mean of 18.8."]}, "run_times": {"this_property": ["r²SCAN single point with band energies (10 atoms, 256 k-points, bands at 50 k-points): 48 s on 4 vCPUs (Intel Xeon).", "r²SCAN single point with band energies, 4 runs (10 atoms, 256 k-points): from 12 s (bands at 115 k-points) to 38 s (bands at 320 k-points) on 16 vCPUs, summing to 89 s.", "BoltzTraP2, band interpolation and Boltzmann transport, 3 runs (10 atoms, 9 bands): from 3 s (50 irreducible k-points) to 4 s (276 irreducible k-points) on 4 vCPUs (Intel Xeon), summing to 10 s.", "Together these used 28 vCPU-minutes."]}}